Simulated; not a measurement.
{"formula": "LaMnIrGe2", "space_group": "I-4m2", "property": "orbital make-up of the electronic states", "method": {"name": "r²SCAN, with Löwdin's projections of the states", "program": "our DFT code", "known_error": "In our tests on 61 crystals, our DFT code and VASP agreed within 0.05 eV on a centre and 1 point on a share nine times in ten, but another choice of orbitals often changes a share by 10 to 60% of itself, and typically moves a centre by 0.1 eV, or by 0.3 for an early metal's d and 0.7 for a metal's p."}, "notes": ["Our DFT code projects the states on free atoms' orbitals, made orthogonal by Löwdin's method, and our own script averages over energy, so counts and shares are approximate.", "A shell's centre is the mean energy of the middle 80% of its filled states, over all its element's atoms, and its marks are the means around their 10% and 90% points. Its count includes its share of the bonds, so a formally empty shell has one too.", "Energies are from the Fermi level, and states are counted down to −12 eV, or −17 for La 5d, Ge 4s and Ge 4p. A shell may have gaps between its marks, so its centre is a mean and needn't be a level. Weight in a distant band can pull a mark far out, and the centre too.", "Densities of states are of both spins, and are converged to about 5%, except beside narrow peaks and in dips. Those at the Fermi level are averaged over about 0.1 eV, so beside a steep edge they take in its tail.", "The rest of the states lies in shells that aren't named, such as most elements' outer s, or in no orbital, as between the atoms. Most metals' empty p shells aren't projected on, so their neighbours' counts and shares take in part of that weight.", "The d shell of La is wide enough to take in part of the neighbours' states, so its weight in the filled states and at the Fermi level can be too high.", "The f shell of La is empty in the free atom, so its count is mixed in from other states, and its weight in the filled states and at the Fermi level depends much on the projection.", "These states are calculated without spin–orbit coupling, which would split Ir 5d.", "The remaining notes are on the crystal's structure and ground state.", "r²SCAN can give a metal moments that are too large, or that the real one lacks, and can choose the wrong order."], "caution": "The crystal's structure or ground state is in some doubt; see the notes after the results.", "values": {"filled_shells": {"La 5d": {"electrons_per_atom": 2.3, "centre_eV": -2.78, "lower_mark_eV": -8.3, "upper_mark_eV": -0.5}, "La 4f": {"electrons_per_atom": 0.2, "centre_eV": -2.13, "lower_mark_eV": -5.7, "upper_mark_eV": -0.4}, "Mn 3d": {"electrons_per_atom": 5.6, "centre_eV": -3.12, "lower_mark_eV": -4.7, "upper_mark_eV": -1.2}, "Ir 5d": {"electrons_per_atom": 8.1, "centre_eV": -3.06, "lower_mark_eV": -5.0, "upper_mark_eV": -1.2}, "Ge 4s": {"electrons_per_atom": 1.4, "centre_eV": -9.39, "lower_mark_eV": -10.6, "upper_mark_eV": -4.8}, "Ge 4p": {"electrons_per_atom": 3.0, "centre_eV": -3.53, "lower_mark_eV": -6.2, "upper_mark_eV": -1.1}}, "states_at_the_fermi_level_per_eV_per_atom": 0.4, "mean_states_per_eV_per_atom_in_ranges_from_the_fermi_level": {"−1.5 to 0 eV": 0.55, "−0.3 to 0 eV": 0.27, "0 to 0.3 eV": 0.41, "0 to 1.5 eV": 0.61}, "shares_at_the_fermi_level_percent": {"Ir 5d": 25, "La 5d": 24, "Ge 4p": 20, "Mn 3d": 19, "La 4f": 4, "Ge 4s": 2, "the rest": 6}, "states_at_the_fermi_level_per_eV_per_atom_of_its_element": {"La 5d": 0.48, "La 4f": 0.07, "Mn 3d": 0.39, "Ir 5d": 0.49, "Ge 4s": 0.02, "Ge 4p": 0.2}}, "structure": {"cell": {"a": 4.147, "c": 10.955}, "sites": [["La", "2a", 0, 0, 0], ["Mn", "2c", 0, 0.5, 0.25], ["Ir", "2d", 0, 0.5, 0.75], ["Ge", "4e", 0, 0, 0.3793]], "relaxed_in": "r²SCAN", "starting_structure": "a calculated one from the Alexandria database"}, "ground_state": {"method": "r²SCAN", "program": "our DFT code", "energy_above_hull_meV_per_atom": 0, "magnetic_order": "antiferromagnetic"}, "notes_on_the_results": {"notes": ["Within 1.5 eV of the Fermi level the density of states, per eV and atom and averaged over about 0.1 eV, is highest (0.90) at +1.20 eV. Within 1.5 eV of the Fermi level it is lowest (0.24) at −0.20 eV.", "The remaining notes are on the crystal's structure and ground state.", "In its magnetic order, a distortion shifts atoms by up to 0.01 Å, which is averaged out in the structure that is given."]}, "run_times": {"this_property": ["Our DFT code, r²SCAN single point with density of states (10 atoms, 405 k-points, 2,601-point k-mesh for the density of states, spin-polarised): 2.3 min on 16 vCPUs (AMD EPYC)."]}}